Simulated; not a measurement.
{"formula": "Sc3ZnO", "space_group": "C2/m", "property": "orbital make-up of the electronic states", "method": {"name": "r²SCAN, with Löwdin's projections of the states", "program": "our DFT code", "known_error": "In our tests on 61 crystals, our DFT code and VASP agreed within 0.05 eV on a centre and 1 point on a share nine times in ten, but another choice of orbitals often changes a share by 10 to 60% of itself, and typically moves a centre by 0.1 eV, or by 0.3 for an early metal's d and 0.7 for a metal's p."}, "notes": ["Our DFT code projects the states on free atoms' orbitals, made orthogonal by Löwdin's method, and our own script averages over energy, so counts and shares are approximate.", "A shell's centre is the mean energy of the middle 80% of its filled states, over all its element's atoms, and its marks are the means around their 10% and 90% points. Its count includes its share of the bonds, so a formally empty shell has one too.", "What a shell has below the lowest energy that is counted, as in the 2s bands of N, O and F, is left out, so its count can be short.", "In our tests against measurement (in arXiv:1505.05245 and arXiv:2007.11150), r²SCAN put the d states of Zn and Cd 1.6 to 3.2 eV too high.", "Energies are from the Fermi level, and states are counted down to −12 eV, or −17 for Zn 3d. A shell may have gaps between its marks, so its centre is a mean and needn't be a level. Weight in a distant band can pull a mark far out, and the centre too.", "Densities of states are of both spins, and are converged to about 5%, except beside narrow peaks and in dips. Those at the Fermi level are averaged over about 0.1 eV, so beside a steep edge they take in its tail.", "The rest of the states lies in shells that aren't named, such as most elements' outer s, or in no orbital, as between the atoms. Most metals' empty p shells aren't projected on, so their neighbours' counts and shares take in part of that weight.", "The d shell of Sc is wide enough to take in part of the neighbours' states, so its weight in the filled states and at the Fermi level can be too high."], "structure": {"cell": {"a": 11.262, "b": 4.62, "c": 7.216, "beta": 108.86}, "sites": [["Sc", "4i", 0.2096, 0, 0.3576], ["Sc", "4i", 0.2106, 0, 0.8526], ["Sc", "4i", 0.4978, 0, 0.7433], ["Zn", "2a", 0, 0, 0], ["Zn", "2c", 0, 0, 0.5], ["O", "4i", 0.3058, 0, 0.6523]], "relaxed_in": "r²SCAN", "starting_structure": "a calculated one from the Alexandria database"}, "values": {"filled_shells": {"Sc 3d": {"electrons_per_atom": 1.9, "centre_eV": -1.74, "lower_mark_eV": -6.3, "upper_mark_eV": -0.2}, "Zn 3d": {"electrons_per_atom": 9.9, "centre_eV": -7.15, "lower_mark_eV": -7.3, "upper_mark_eV": -7.0}, "O 2p": {"electrons_per_atom": 4.9, "centre_eV": -6.37, "lower_mark_eV": -7.0, "upper_mark_eV": -5.5}}, "states_at_the_fermi_level_per_eV_per_atom": 0.47, "mean_states_per_eV_per_atom_in_ranges_from_the_fermi_level": {"−1.5 to 0 eV": 0.66, "−0.3 to 0 eV": 0.65, "0 to 0.3 eV": 0.43, "0 to 1.5 eV": 0.81}, "shares_at_the_fermi_level_percent": {"Sc 3d": 82, "O 2p": 1, "Zn 3d": 1, "the rest": 16}, "states_at_the_fermi_level_per_eV_per_atom_of_its_element": {"Sc 3d": 0.64, "Zn 3d": 0.015, "O 2p": 0.034}}, "ground_state": {"method": "r²SCAN", "program": "our DFT code", "energy_above_hull_meV_per_atom": 104, "magnetic_order": "none"}, "notes_on_the_results": {"notes": ["Within 1.5 eV of the Fermi level the density of states, per eV and atom and averaged over about 0.1 eV, is highest (1.23) at +1.45 eV. Within 1.5 eV of the Fermi level it is lowest (0.39) at the lower end of that range.", "The remaining notes are on the crystal's structure and ground state.", "The crystal lies 104 meV per atom above another structure of this formula, one from OQMD in space group Pm-3m."]}, "run_times": {"this_property": ["Our DFT code, r²SCAN single point with density of states (10 atoms, 405 k-points, 2,560-point k-mesh for the density of states): 40 s on 16 vCPUs (AMD EPYC)."]}}